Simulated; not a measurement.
{"formula": "C14H14B2N2O12Pt", "space_group": "P-1", "property": "refractive index and optical absorption", "method": {"name": "r²SCAN+rVV10 by independent particles, moved to HSE06's gap, without excitons, local fields, phonons or spin–orbit coupling", "program": "dft", "known_error": "In our tests on three crystals of molecules or rare-gas atoms the refractive index was 6 to 9% too high, partly because their relaxed cells are denser than the measured ones."}, "notes": ["If p, d or f levels of Pt form a band edge, spin–orbit coupling mixes them, which can brighten a weak or forbidden transition, though not one that parity forbids, and can shrink the spread between polarisations.", "If this gap lies between the filled and the empty d levels of Pt, excitations within that shell can absorb light far below it.", "The onsets rest on HSE06's gap, which is too narrow in such crystals, and leave out excitons, which lower a real edge and so take back much of that error, or reverse it. In our two tests, that gap lay 0.3 and 0.4 eV above the measured edge of absorption.", "Coordinates of k are in the reciprocal axes of the conventional cell.", "The remaining notes are on the crystal's structure and ground state.", "With spin–orbit coupling a gap in r²SCAN+rVV10 is usually too narrow, so it needn't be nearer the real one than the gap without."], "caution": "Some of these results are doubtful; see the notes after them.", "values": {"refractive_index_at_long_wavelengths": 1.76, "electronic_permittivity": 3.09, "refractive_index_at_589_nm": 1.8, "refractive_index_at_589_nm_by_polarisation": {"at 30° from a": 1.54, "at 18° from c": 1.84, "at 41° from b": 1.98}, "birefringence_at_long_wavelengths": 0.401, "birefringence_at_589_nm": 0.444, "abbe_number": 25, "onset_of_direct_absorption_at_1_per_μm_eV": 3.83, "onset_above_band_gap_eV": 0.75, "onset_of_direct_absorption_at_10_per_μm_eV": 4.08, "direct_absorption_at_589_nm_per_μm": 0, "efficiency_of_an_ideal_solar_cell_0.5_μm_thick_by_direct_absorption_percent": 0.6}, "structure": {"cell": {"a": 3.543, "b": 10.005, "c": 12.564, "alpha": 103.26, "beta": 96.93, "gamma": 96.8}, "sites": [["N", "2i", 0.0426, 0.4164, 0.7624], ["H", "2i", 0.0961, 0.8843, 0.6889], ["H", "2i", 0.1238, 0.6501, 0.1033], ["H", "2i", 0.1593, 0.5125, 0.8145], ["H", "2i", 0.1985, 0.4776, 0.6259], ["H", "2i", 0.2754, 0.3342, 0.3614], ["H", "2i", 0.3426, 0.9439, 0.4202], ["H", "2i", 0.3821, 0.8901, 0.219], ["Pt", "1a", 0, 0, 0], ["B", "2i", 0.009, 0.7578, 0.5409], ["C", "2i", 0.07, 0.7377, 0.4163], ["C", "2i", 0.0672, 0.3918, 0.6542], ["C", "2i", 0.1149, 0.681, 0.1914], ["C", "2i", 0.2342, 0.8403, 0.3695], ["C", "2i", 0.2575, 0.8121, 0.257], ["C", "2i", 0.3257, 0.2393, 0.1601], ["C", "2i", 0.4418, 0.2608, 0.0508], ["O", "2i", 0.103, 0.1254, 0.1548], ["O", "2i", 0.1639, 0.8803, 0.6158], ["O", "2i", 0.2113, 0.3491, 0.4371], ["O", "2i", 0.2833, 0.1669, 0.9638], ["O", "2i", 0.3303, 0.6356, 0.948], ["O", "2i", 0.442, 0.3311, 0.2454]], "relaxed_in": "r²SCAN+rVV10", "starting_structure": "a measured one from the Crystallography Open Database"}, "ground_state": {"method": "r²SCAN+rVV10", "program": "dft", "energy_above_hull_meV_per_atom": 230, "magnetic_order": "none"}, "notes_on_the_results": {"notes": ["Every transition is moved up by 1.13 eV, which makes the least direct gap 3.08 eV, as in HSE06. That is also its band gap.", "The transition across r²SCAN+rVV10's least direct gap, at the zone-boundary point k = (−0.5, 0.5, 0.5), is forbidden or nearly so: its Kane energy 2|p|²/m is under 0.01 eV. No transition at that point up to 3.0 eV higher has a mean Kane energy of 1 eV.", "Direct absorption that is under 1 per μm, but can still matter in a thick piece, begins at the least direct gap of 3.08 eV.", "Some polarisation reaches 1 per μm at 3.69 eV, and at 4.19 eV all of them do, a spread of 0.50 eV. The first polarisation lies at 36° from a and the last at 27° from a, 62° apart.", "Up to 10 eV, the mean ε₂, smoothed by 0.1 eV, has 5 peaks, of which the lowest in energy and the most prominent are 1.3 at 4.2 eV, 3.3 at 5.7 eV, 5.9 at 6.4 eV and 3.4 at 7.2 eV.", "Sunlight (AM1.5G) offers 1.5 mA/cm² above the band gap of 3.08 eV, of which a film 500 nm thick on a mirror, with no reflection at its front, absorbs 0.2. With only the radiative loss of a perfect absorber with that gap, a film's efficiency would be 0.6%.", "Spin–orbit coupling, which is left out, narrows the least direct gap by 0.26 eV, and may move the onsets by as much.", "The remaining notes are on the crystal's structure and ground state.", "In our tests on crystals of molecules, so narrow a gap in r²SCAN+rVV10 was typically 25 to 40% narrower than HSE06's."]}, "run_times": {"this_property": ["HSE06 single point with band energies (45 atoms, 24 k-points, bands at 4 k-points): 49 s on 32 vCPUs (Intel Xeon).", "r²SCAN+rVV10 single point with independent-particle optics (45 atoms, 48 k-points, 199 bands, k·p interpolation between the k-points): 42 s on 16 vCPUs (Intel Xeon).", "r²SCAN+rVV10 single point with independent-particle optics (45 atoms, 48 k-points, 1 k-point for the optics, 63 empty bands): 37 s on 16 vCPUs (Intel Xeon).", "Together these used 47 vCPU-minutes."]}}